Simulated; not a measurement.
{"formula": "SrCa2Rh3O8", "space_group": "R3m", "property": "altermagnetism and spin splitting", "method": {"name": "r²SCAN", "program": "dft", "known_error": "Its classing of a given order agreed with a second analysis for all 137 antiferromagnets in our tests, so it is as sure as the calculated order and structure."}, "notes": ["These values belong to the calculated collinear order, which may well not be the real one, and another order would have others.", "The remaining notes are on the crystal's structure and ground state.", "Without a U, r²SCAN can turn an insulating oxide or halide with moments into a metal.", "r²SCAN can give a metal moments that are too large, or that the real one lacks, and can choose the wrong order."], "caution": "The crystal's structure or ground state is in some doubt; see the notes after the results.", "values": {"is_altermagnet": false, "largest_spin_moment_within_a_sphere_μB": 0.18}, "structure": {"cell": {"a": 6.416, "c": 15.828}, "sites": [["Sr", "3a", 0, 0, 0], ["Ca", "3a", 0, 0, 0.24], ["Ca", "3a", 0, 0, 0.6196], ["Rh", "9b", 0.1675, 0.8325, 0.4545], ["O", "3a", 0, 0, 0.3899], ["O", "3a", 0, 0, 0.849], ["O", "9b", 0.1444, 0.8556, 0.7231], ["O", "9b", 0.1831, 0.8169, 0.187]], "relaxed_in": "r²SCAN", "starting_structure": "a calculated one from the Alexandria database"}, "ground_state": {"method": "r²SCAN", "program": "dft", "energy_above_hull_meV_per_atom": 86, "magnetic_order": "antiferromagnetic", "kind_of_order_is_decided_in_this_method": false}, "notes_on_the_results": {"notes": ["In the calculated order, spins are parallel out to 5.56 Å, and opposed in all of the Rh–Rh pairs at 5.59 Å and in none at 6.42 Å. The real crystal's pattern can be another.", "It isn't an altermagnet, since a translation takes one spin's atoms to the other's, which makes the two spins' bands the same at every k-point. None of the orders that were searched is one.", "The remaining notes are on the crystal's structure and ground state.", "The magnetic order is undecided, since the lowest states are too close to rank with confidence."]}}